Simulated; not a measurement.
{"material": "amorphous SiO₂/largely crystalline HfO₂ with an oxide layer of 75% Pr and 25% Sc", "family": "dipole layers between amorphous silica and largely crystalline hafnia", "design": {"dopant": "Pr", "codopant": "Sc", "share": 25}, "added_cations_1e14_per_cm2": {"Pr": 5.44, "Sc": 1.81}, "method": "Learned potentials made this structure. NEP89 quenched the two films, and PET-MAD relaxed them, and then, with every mass set to 25 u, melted the middle of the stack at 5000 K, held it at 3200 K for 4.5 ps, cooled it to 1400 K in 9 ps and then to 100 K, and relaxed it. r²SCAN in our DFT code at 500 eV (PAW, Γ point, dipole correction) then relaxed it for up to 12 steps, towards 0.12 eV/Å. Atoms tagged 0 stayed where the potentials put them, and those tagged 2 moved as one body. The undoped stacks' and crystalline oxides' values were calculated beforehand in our DFT code, with the same PAW files. A threshold shift is the vacuum step of a blank, which is the same stack with a layer of HfO₂, less this stack's. The learned potential is poor for open 4f shells, so it melted La in place of Pr, and only the DFT relaxation tells the two apart. There Pr is trivalent, with its 4f electrons held in the core, so their levels are left out of the gap.", "check_against_measurements": "This method missed its check: for six elements, differences between mean shifts were 0.32 V off, where 0.25 was allowed and predicting no change gives 0.44. That supports a large change's direction, and not its size. The other quantities are unchecked. No measured shift was compared for Pr. Measured with Sc alone, in other stacks: −0.05 V for a whole film of its oxide, with fixed charge taken out (Adachi et al., ECS Transactions 11(4), 157, 2007).", "limits": "There is no silicon channel, gate metal or fixed charge, and the layer was put at the interface by hand. The potentials have no explicit long-range electrostatics. PET-MAD's energies favour large dipoles more than r²SCAN's do, so it probably exaggerates differences between layers. The slab's free faces can set its gap. The melt's height is fixed by an assumed volume for each oxide, which the added thickness mostly repeats.", "note": "This is one small glass. Its step scatters from glass to glass by 0.6 to 1.2 V, depending on the layer, so only the mean of many is a prediction. A state's shares are as our DFT code divides it among the atoms, and another division would give other shares.", "caution": "Some of these results are doubtful; see the notes after them.", "zero_of_the_shifts": "The blank only adds HfO₂ to HfO₂, which should shift nothing, yet its vacuum step lies 0.26 ± 0.05 V from that of the stack with no layer, for an unknown cause. So the zero of these shifts is unsure by about that much, and those from the blank were mostly more negative than the measured ones.", "threshold_shift_of_all_cells_V": {"mean": -0.651, "standard_error": 0.072, "cells": 128, "mean_from_the_stack_with_no_layer": -0.387}, "r2SCAN": {"vacuum_step_hafnia_less_silica_eV": -0.853, "slab_gap_eV": 4.161, "highest_filled_state_shares": {"O": 0.95, "Si": 0.0, "Hf": 0.05, "Pr": 0.0, "Sc": 0.0}, "lowest_empty_state_shares": {"O": 0.46, "Si": 0.0, "Hf": 0.53, "Pr": 0.01, "Sc": 0.0}, "threshold_shift_V": -0.423, "largest_force_left_eV_per_angstrom": 0.084, "dopants": {"Pr": {"effective_coordination_number": 5.24, "oxygen_bond_angstrom": 2.397, "share_of_its_oxygens_on_Si": 0.33, "share_of_its_oxygens_on_Hf": 0.73}, "Sc": {"effective_coordination_number": 4.58, "oxygen_bond_angstrom": 2.035, "share_of_its_oxygens_on_Si": 0.22, "share_of_its_oxygens_on_Hf": 0.78}}, "Si_O_Si_bridges": 43, "oxygens_on_one_Si": 10, "O_O_bonds": 0}, "structure_from_the_learned_potentials": {"cell_angstrom": [10.5, 10.5, 29.0], "elements": "O O O O O O Si O Si Si Si O O O O O Si Si Si O O O O O O Si Si Si O O O Si O O O O Si O O O O Si O O O O Si Si O O Si Si O O Si O O O O O Si Si Si Si O O O Si O O O Si O O Hf O O Hf Hf Hf O O O Hf O O O O Hf O O O Hf O O Hf O O O O Hf O Hf O O Hf O O O O O O Hf Hf Hf O Hf Hf O O O Hf Hf O Hf O O O Hf O Hf O O O O O O O O Hf Hf O O Hf Pr O O O O Sc O O O O O O Pr Pr Pr O Pr Sc O Pr", "tags": "01000110010010111010110110011101111010000110111101110000110000011010101022221112112112212212212122211122122221112211111112221112121121212122221111111111111111111111", "positions_angstrom": [[2.609, 7.785, 8.12], [7.594, 4.276, 11.772], [5.663, 5.964, 8.336], [4.306, 8.141, 6.171], [8.296, 1.01, 6.008], [4.312, 9.064, 11.022], [9.96, 0.955, 12.153], [8.242, 5.737, 7.331], [5.286, 4.387, 8.27], [1.885, 2.285, 13.414], [10.488, 8.053, 6.285], [6.395, 3.799, 7.261], [3.455, 2.109, 13.233], [2.153, 3.563, 5.551], [5.441, 3.359, 9.52], [1.419, 9.922, 9.01], [1.633, 4.905, 11.735], [8.825, 5.439, 5.845], [1.29, 8.314, 8.883], [3.838, 4.085, 7.608], [5.351, 0.797, 10.209], [0.319, 5.895, 11.954], [0.274, 1.742, 5.841], [9.548, 3.816, 9.789], [2.076, 7.822, 15.304], [6.728, 1.001, 6.338], [0.624, 3.317, 6.085], [1.581, 8.87, 14.127], [7.844, 6.722, 9.576], [10.0, 0.285, 10.663], [6.477, 1.127, 7.966], [5.306, 9.71, 9.869], [9.163, 2.669, 15.13], [6.806, 9.053, 10.159], [1.549, 2.147, 15.028], [6.797, 8.0, 7.355], [0.562, 3.519, 9.248], [1.538, 8.068, 5.767], [9.853, 0.628, 8.036], [2.889, 5.972, 6.096], [6.051, 10.086, 5.914], [0.144, 7.472, 11.656], [1.058, 1.995, 9.502], [4.785, 4.361, 5.191], [10.387, 1.744, 17.252], [1.535, 4.412, 10.167], [6.213, 1.889, 9.388], [0.333, 0.575, 9.312], [9.567, 6.902, 5.547], [9.107, 8.021, 11.41], [4.298, 9.077, 12.687], [7.605, 7.742, 10.775], [9.976, 4.324, 5.516], [4.895, 9.647, 8.236], [7.15, 6.618, 8.148], [6.222, 2.207, 5.354], [0.699, 9.891, 15.018], [1.069, 7.762, 10.37], [7.487, 4.775, 5.082], [0.604, 3.731, 7.64], [3.409, 4.463, 6.074], [5.507, 8.925, 6.917], [6.265, 3.812, 5.64], [8.472, 3.277, 10.871], [0.627, 8.261, 12.979], [0.049, 7.833, 7.937], [7.63, 2.137, 10.092], [2.859, 7.511, 6.536], [4.574, 7.669, 13.425], [9.984, 9.557, 5.936], [2.88, 9.57, 13.408], [9.77, 0.587, 6.429], [8.908, 3.675, 21.904], [1.915, 8.926, 21.911], [7.159, 10.34, 22.389], [3.659, 1.28, 23.918], [0.11, 4.872, 20.23], [1.931, 9.018, 19.732], [5.431, 6.133, 19.309], [5.41, 2.427, 23.492], [9.06, 4.721, 17.724], [5.749, 5.787, 17.375], [3.664, 8.971, 23.869], [3.796, 2.553, 18.034], [7.174, 5.304, 20.206], [1.912, 6.204, 22.101], [7.161, 6.531, 23.913], [0.982, 7.287, 19.226], [7.16, 5.09, 22.388], [1.911, 3.676, 21.907], [4.189, 3.261, 16.277], [5.414, 3.673, 21.905], [3.66, 10.339, 22.392], [4.107, 7.747, 19.158], [8.91, 8.924, 21.907], [5.944, 4.224, 15.943], [0.162, 6.53, 23.915], [5.409, 0.953, 22.104], [7.161, 1.281, 23.914], [5.188, 3.627, 19.111], [0.762, 7.468, 16.978], [1.903, 5.856, 17.366], [8.91, 2.428, 23.489], [3.662, 3.722, 23.863], [7.15, 7.699, 15.513], [1.913, 7.675, 23.493], [1.911, 0.954, 22.103], [0.16, 1.282, 23.916], [3.662, 6.529, 23.914], [5.028, 1.093, 18.915], [1.357, 3.752, 12.886], [3.663, 5.396, 20.211], [0.161, 10.341, 22.392], [3.661, 5.09, 22.387], [8.771, 4.259, 19.618], [2.089, 3.488, 18.467], [6.112, 2.174, 20.134], [7.27, 9.075, 16.944], [7.92, 2.511, 19.497], [4.785, 5.456, 14.805], [3.14, 0.942, 16.944], [5.411, 7.676, 23.489], [1.911, 2.427, 23.491], [0.16, 8.972, 23.867], [5.273, 9.483, 19.35], [3.539, 10.101, 20.27], [6.908, 10.434, 20.305], [8.91, 0.951, 22.101], [1.874, 5.319, 19.349], [5.409, 8.924, 21.904], [1.272, 0.573, 16.507], [10.299, 6.177, 15.701], [5.411, 6.202, 22.099], [6.778, 2.602, 16.846], [7.158, 8.973, 23.864], [6.152, 3.026, 14.154], [7.161, 3.724, 23.865], [1.426, 9.36, 17.717], [0.158, 3.723, 23.862], [0.16, 5.091, 22.389], [8.911, 7.676, 23.492], [8.912, 6.203, 22.101], [0.338, 10.048, 20.254], [8.366, 1.534, 16.616], [4.406, 7.355, 15.826], [9.27, 2.471, 12.082], [8.366, 10.426, 17.934], [5.448, 10.095, 13.238], [0.983, 1.173, 12.633], [8.468, 6.201, 16.357], [5.35, 9.398, 17.247], [6.732, 7.943, 18.994], [9.027, 0.099, 13.087], [7.417, 0.041, 15.528], [6.777, 7.227, 12.031], [3.078, 5.534, 11.922], [0.517, 3.935, 16.248], [7.569, 9.052, 13.555], [4.757, 1.269, 14.839], [9.206, 7.866, 17.394], [5.214, 5.445, 12.583], [8.022, 3.484, 13.725], [7.631, 4.994, 15.001], [8.934, 8.891, 19.61]]}, "structure_after_r2SCAN": {"cell_angstrom": [10.5, 10.5, 29.0], "elements": "O O O O O O Si O Si Si Si O O O O O Si Si Si O O O O O O Si Si Si O O O Si O O O O Si O O O O Si O O O O Si Si O O Si Si O O Si O O O O O Si Si Si Si O O O Si O O O Si O O Hf O O Hf Hf Hf O O O Hf O O O O Hf O O O Hf O O Hf O O O O Hf O Hf O O Hf O O O O O O Hf Hf Hf O Hf Hf O O O Hf Hf O Hf O O O Hf O Hf O O O O O O O O Hf Hf O O Hf Pr O O O O Sc O O O O O O Pr Pr Pr O Pr Sc O Pr", "tags": "01000110010010111010110110011101111010000110111101110000110000011010101022221112112112212212212122211122122221112211111112221112121121212122221111111111111111111111", "positions_angstrom": [[2.609, 7.785, 8.12], [7.599, 4.366, 11.654], [5.663, 5.964, 8.336], [4.306, 8.141, 6.171], [8.296, 1.01, 6.008], [4.324, 9.064, 10.97], [10.014, 1.057, 12.109], [8.242, 5.737, 7.331], [5.286, 4.387, 8.27], [1.989, 2.386, 13.298], [10.488, 8.053, 6.285], [6.395, 3.799, 7.261], [3.549, 2.204, 13.07], [2.153, 3.563, 5.551], [5.436, 3.362, 9.516], [1.438, 9.952, 8.959], [1.676, 5.008, 11.684], [8.825, 5.439, 5.845], [1.295, 8.343, 8.867], [3.838, 4.085, 7.608], [5.37, 0.809, 10.206], [0.335, 5.959, 11.933], [0.274, 1.742, 5.841], [9.542, 3.868, 9.702], [2.18, 8.007, 15.198], [6.728, 1.001, 6.338], [0.624, 3.317, 6.085], [1.62, 9.015, 14.028], [7.853, 6.736, 9.566], [10.025, 0.315, 10.648], [6.477, 1.127, 7.966], [5.326, 9.729, 9.851], [9.305, 2.876, 14.967], [6.839, 9.092, 10.137], [1.686, 2.253, 14.912], [6.797, 8.0, 7.355], [0.571, 3.549, 9.241], [1.538, 8.068, 5.767], [9.853, 0.628, 8.036], [2.889, 5.972, 6.096], [6.051, 10.086, 5.914], [0.157, 7.535, 11.641], [1.066, 2.026, 9.494], [4.785, 4.361, 5.191], [10.512, 1.924, 17.106], [1.536, 4.466, 10.138], [6.221, 1.902, 9.382], [0.352, 0.601, 9.297], [9.567, 6.902, 5.547], [9.115, 8.072, 11.395], [4.314, 9.167, 12.627], [7.624, 7.771, 10.75], [9.976, 4.324, 5.516], [4.895, 9.647, 8.236], [7.15, 6.618, 8.148], [6.222, 2.207, 5.354], [0.751, 10.046, 14.914], [1.082, 7.821, 10.359], [7.487, 4.775, 5.082], [0.604, 3.731, 7.64], [3.409, 4.463, 6.074], [5.507, 8.925, 6.917], [6.265, 3.812, 5.64], [8.478, 3.338, 10.793], [0.639, 8.337, 12.947], [0.049, 7.833, 7.937], [7.644, 2.165, 10.06], [2.859, 7.511, 6.536], [4.607, 7.796, 13.418], [9.984, 9.557, 5.936], [2.886, 9.703, 13.26], [9.77, 0.587, 6.429], [9.099, 3.853, 21.679], [2.106, 9.104, 21.686], [7.349, 10.518, 22.164], [3.849, 1.458, 23.693], [0.296, 5.034, 20.019], [2.118, 9.166, 19.539], [5.612, 6.341, 19.169], [5.601, 2.605, 23.267], [9.254, 4.863, 17.526], [5.871, 5.976, 17.245], [3.855, 9.15, 23.644], [3.904, 2.648, 17.883], [7.366, 5.451, 19.981], [2.102, 6.382, 21.876], [7.352, 6.709, 23.688], [1.146, 7.435, 19.05], [7.351, 5.268, 22.163], [2.102, 3.855, 21.682], [4.324, 3.358, 16.154], [5.604, 3.851, 21.68], [3.85, 10.517, 22.168], [4.228, 7.936, 18.987], [9.101, 9.102, 21.682], [6.046, 4.394, 15.85], [0.352, 6.709, 23.691], [5.6, 1.131, 21.879], [7.351, 1.46, 23.689], [5.315, 3.742, 18.903], [0.891, 7.617, 16.846], [2.146, 6.057, 17.175], [9.1, 2.606, 23.264], [3.852, 3.9, 23.638], [7.331, 7.862, 15.317], [2.103, 7.854, 23.268], [2.102, 1.132, 21.878], [0.35, 1.46, 23.691], [3.853, 6.707, 23.689], [5.239, 1.223, 18.682], [1.443, 3.87, 12.85], [3.846, 5.56, 20.003], [0.351, 10.519, 22.167], [3.852, 5.268, 22.162], [8.966, 4.398, 19.416], [2.207, 3.658, 18.236], [6.297, 2.332, 19.9], [7.395, 9.224, 16.741], [8.105, 2.66, 19.275], [4.81, 5.549, 14.754], [3.275, 1.04, 16.775], [5.602, 7.854, 23.264], [2.101, 2.605, 23.266], [0.35, 9.15, 23.642], [5.435, 9.655, 19.154], [3.703, 10.309, 20.053], [7.107, 10.602, 20.087], [9.101, 1.129, 21.876], [2.057, 5.481, 19.149], [5.6, 9.103, 21.68], [1.379, 0.729, 16.375], [10.471, 6.316, 15.54], [5.602, 6.38, 21.874], [6.936, 2.767, 16.689], [7.349, 9.151, 23.639], [6.234, 3.225, 14.026], [7.351, 3.902, 23.64], [1.54, 9.507, 17.557], [0.348, 3.902, 23.638], [0.351, 5.27, 22.164], [9.102, 7.854, 23.267], [9.102, 6.381, 21.876], [0.54, 10.235, 20.05], [8.502, 1.701, 16.401], [4.43, 7.471, 15.806], [9.319, 2.57, 11.99], [8.524, 10.586, 17.684], [5.461, 10.217, 13.114], [1.052, 1.3, 12.528], [8.643, 6.346, 16.171], [5.461, 9.473, 17.042], [6.884, 8.123, 18.833], [9.11, 0.229, 13.086], [7.424, 0.228, 15.351], [6.788, 7.282, 12.003], [3.11, 5.671, 11.822], [0.699, 4.082, 16.101], [7.544, 9.216, 13.407], [4.897, 1.443, 14.706], [9.334, 8.01, 17.239], [5.239, 5.541, 12.56], [8.114, 3.685, 13.608], [7.696, 5.18, 14.864], [9.11, 9.149, 19.377]]}, "notes_on_the_results": {"known_limit": "Where our DFT code holds a lanthanide's 4f shell in the core, it uses pslibrary's PAW files with an added f projector. That projector was set by agreement with VASP, so a repeat in VASP isn't wholly independent. "}, "run_times": ["melt and quench of 2 cells with the learned potential PET-MAD, 64 runs (164 atoms): 2,229 to 6,141 s each on 4 vCPUs (AMD EPYC, Intel Xeon).", "r²SCAN relaxation in our DFT code, 128 runs (164 atoms): 141 to 1,591 s each on 16 vCPUs (AMD EPYC, Intel Xeon).", "HSE06 single point in our DFT code, 4 runs (164 atoms): 401 to 1,098 s each on 16 vCPUs (AMD EPYC, Intel Xeon)."]}